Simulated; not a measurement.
{"formula": "In3GaF6", "space_group": "Fm-3m", "property": "refractive index and optical absorption", "method": {"name": "r²SCAN by independent particles, moved to HSE06's gap, without excitons, local fields, phonons or spin–orbit coupling", "program": "dft", "known_error": "In our tests on 54 crystals with direct gaps over 1.2 eV, it missed the refractive index measured below the gap by 3% on average, while Abbe numbers were about a quarter too high, and absorption near the edge was often only half the measured."}, "notes": ["The onsets share the error of HSE06's gap. In our tests on 31 oxides and halides of Zn, Cd, Ga, In, Ge, Sn or Sb, HSE06's gap was nearly always narrower than the measured one, by 0.55 eV on average.", "The remaining notes are on the crystal's structure and ground state.", "The gap of a halide in r²SCAN is typically 25 to 35% too narrow, by our tests."], "values": {"refractive_index_at_long_wavelengths": 1.99, "electronic_permittivity": 3.97, "refractive_index_at_589_nm": 2.13, "abbe_number": 8.1, "onset_of_direct_absorption_at_1_per_μm_eV": 2.93, "onset_above_band_gap_eV": 0.0, "onset_of_direct_absorption_at_10_per_μm_eV": 3.1, "direct_absorption_at_589_nm_per_μm": 0, "efficiency_of_an_ideal_solar_cell_0.5_μm_thick_by_direct_absorption_percent": 5.4}, "structure": {"cell": {"a": 8.901}, "sites": [["In", "4a", 0, 0, 0], ["In", "8c", 0.25, 0.25, 0.25], ["Ga", "4b", 0.5, 0.5, 0.5], ["F", "24e", 0.287, 0, 0]], "relaxed_in": "r²SCAN", "starting_structure": "a calculated one from the Open Quantum Materials Database"}, "ground_state": {"method": "r²SCAN", "program": "dft", "energy_above_hull_meV_per_atom": 102, "magnetic_order": "none"}, "notes_on_the_results": {"notes": ["Every transition is moved up by 0.61 eV, which makes the least direct gap 2.93 eV, as in HSE06. That is also its band gap.", "The transition across r²SCAN's least direct gap, at W, is weak: its Kane energy 2|p|²/m is 0.81 eV, as a mean over polarisations. The first transition at that point whose mean Kane energy is 1 eV or more lies 1.47 eV higher.", "Up to 10 eV, the mean ε₂, smoothed by 0.1 eV, has 5 peaks, of which the lowest in energy and the most prominent are 2.0 at 3.3 eV, 4.6 at 4.4 eV, 4.6 at 5.6 eV and 5.4 at 7.1 eV.", "Sunlight (AM1.5G) offers 2.3 mA/cm² above the band gap of 2.93 eV, of which a film 500 nm thick on a mirror, with no reflection at its front, absorbs 2.2. With only the radiative loss of a perfect absorber with that gap, a film's efficiency would be 5.4%."]}, "run_times": {"this_property": ["HSE06 single point (10 atoms, 4×4×4 k-mesh): 10 s on 16 vCPUs (AMD EPYC).", "r²SCAN single point with independent-particle optics (10 atoms, 5×5×5 k-mesh, 83 bands, k·p interpolation between the k-points): 16 s on 4 vCPUs (AMD EPYC).", "r²SCAN single point with independent-particle optics (10 atoms, 5×5×5 k-mesh, 1 k-point for the optics, 16 empty bands): 6 s on 4 vCPUs (AMD EPYC).", "Together these used 4.1 vCPU-minutes."]}}